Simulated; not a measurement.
{"formula": "KPrO2", "space_group": "R-3m", "property": "phonon spectrum", "method": {"name": "harmonic phonons by finite displacements in r²SCAN", "program": "Our DFT code for the forces and phonopy 4.13 for the interpolation, with our own scripts for the force constants and sums", "known_error": "In our tests of r²SCAN on insulators without moments, the highest optical frequency at Γ, without any longitudinal shift, was typically 1.3% from the measured one (91 crystals) and the entropy at 298 K 1.2% (62), with nine in ten within about 6 and 4%, but one soft polar mode was 30% too low."}, "notes": ["The force constants are from frozen waves at 8 distinct wavevectors, on a superlattice that is at least 14 Å across.", "The LO–TO splitting is from Born charges and ε∞ found by perturbation theory in our DFT code with r²SCAN.", "The optical frequencies at Γ are without the shift of the longitudinal modes.", "The sums over the modes are given whether or not the crystal survives to each temperature, and leave out anharmonicity and thermal expansion.", "The sums also lack the part of the 4f electrons that are held in the core.", "An instability between the calculated wavevectors could be missed, as could a weak one to a uniform strain.", "The Debye temperature is that of a Debye spectrum with the same mean frequency, and can lie far from the usual one, which rests on the sound waves.", "The dispersion's lines are in the reciprocal axes of the conventional cell, and run from Γ up to the wave that doubles the primitive cell. A point with * is interpolated, which is least sure for the lowest branches, and can make a real mode imaginary. At ζ = 0 the longitudinal modes have their shift for that direction.", "Wavevectors q are in the reciprocal axes of the conventional cell.", "Our tests of these vibrations against measurement had no crystal with a partly filled 4f shell in the core.", "The remaining notes are on the crystal's structure and ground state.", "Pr is calculated as trivalent, with its 4f electrons held in the core, so their moment and levels are left out. Its PAW file is pslibrary's, regenerated with an added f projector that was set by agreement with VASP.", "Pr's filled 4f level can really lie above the anions' bands, and narrow the gap greatly.", "The gap in r²SCAN is usually too narrow, unless a real 4f level lies inside it."], "caution": "The crystal's structure or ground state is in some doubt; see the notes after the results.", "values": {"has_imaginary_modes": false, "highest_frequency_cm-1": 496, "optical_frequencies_at_gamma_cm-1": [94, 94, 180, 215, 215, 310, 335, 335, 441], "highest_longitudinal_frequency_at_gamma_cm-1": 496, "frequencies_at_zone_boundary_cm-1": {"q = (0, 0, 3/2)": [45, 45, 86, 86, 91, 186, 219, 219, 333, 333, 448, 456], "q = (0, 1/2, 1)": [75, 97, 116, 141, 167, 207, 255, 282, 311, 320, 330, 476], "q = (1/2, 0, 1/2)": [103, 103, 113, 152, 157, 203, 256, 307, 316, 319, 328, 465]}, "dispersion_cm-1": {"(ζ, 0, 0)": {"ζ = 0": [0, 0, 0, 94, 94, 180, 215, 310, 335, 335, 441, 496], "ζ = 3/8*": [88, 95, 111, 148, 162, 192, 249, 281, 322, 333, 342, 476], "ζ = 3/4": [72, 86, 95, 134, 142, 173, 241, 272, 317, 324, 405, 466], "ζ = 9/8*": [56, 68, 90, 92, 104, 175, 227, 284, 317, 327, 435, 462], "ζ = 3/2": [75, 97, 116, 141, 167, 207, 255, 282, 311, 320, 330, 476]}, "(ζ, ζ, 0)": {"ζ = 0": [0, 0, 0, 94, 94, 180, 215, 310, 335, 335, 441, 496], "ζ = 1/6*": [69, 92, 113, 131, 162, 172, 261, 268, 318, 339, 374, 480], "ζ = 1/4": [85, 122, 142, 144, 160, 195, 264, 290, 318, 325, 336, 462], "ζ = 1/3*": [84, 135, 140, 147, 185, 189, 270, 301, 301, 323, 340, 453], "ζ = 1/2": [75, 97, 116, 141, 167, 207, 255, 282, 311, 320, 330, 476]}, "(0, 0, ζ)": {"ζ = 0": [0, 0, 0, 94, 94, 214, 215, 215, 335, 335, 441, 460], "ζ = 3/8*": [16, 16, 32, 93, 93, 210, 216, 216, 335, 335, 442, 460], "ζ = 3/4*": [31, 31, 61, 90, 90, 201, 217, 217, 334, 334, 445, 458], "ζ = 9/8*": [41, 41, 82, 88, 88, 191, 218, 218, 333, 333, 447, 456], "ζ = 3/2": [45, 45, 86, 86, 91, 186, 219, 219, 333, 333, 448, 456]}}, "density_of_states": {"bin_width_cm-1": 25, "percent_of_modes": [0, 1, 3, 11, 10, 10, 8, 5, 3, 2, 8, 5, 13, 7, 2, 1, 1, 1, 6, 2]}, "mean_frequency_cm-1": 231, "mean_frequency_by_element_cm-1": {"K": 133, "Pr": 139, "O": 327}, "debye_temperature_of_the_mean_frequency_K": 444, "widest_gap_cm-1": 0, "zero_point_energy_meV_per_atom": 43.0, "vibrational_free_energy_meV_per_atom": {"50 K": 43, "100 K": 40, "200 K": 26, "298 K": 2, "600 K": -113, "1000 K": -322}, "vibrational_entropy_J_per_K_mol_atoms": {"50 K": 2.3, "100 K": 8.1, "200 K": 19.2, "298 K": 27.5, "600 K": 43.9, "1000 K": 56.3}, "isochoric_heat_capacity_J_per_K_mol_atoms": {"50 K": 5.1, "100 K": 12.1, "200 K": 19.4, "298 K": 22.1, "600 K": 24.2, "1000 K": 24.7}, "isochoric_specific_heat_at_298_K_J_per_g_K": 0.417, "mean_on_site_force_constant_N_per_m": {"K": 44, "Pr": 204, "O": 107}, "rms_displacement_along_one_axis_at_298_K_Å": {"K": 0.118, "Pr": 0.074, "O": 0.088}, "rms_displacement_along_one_axis_at_0_K_Å": {"K": 0.06, "Pr": 0.033, "O": 0.06}, "rms_displacement_by_axis_at_298_K_Å": {"K": {"c": 0.104, "perpendicular to c": 0.125}, "Pr": {"c": 0.09, "perpendicular to c": 0.065}, "O": {"c": 0.093, "perpendicular to c": 0.086}}}, "structure": {"cell": {"a": 3.663, "c": 18.761}, "sites": [["K", "3a", 0, 0, 0], ["Pr", "3b", 0, 0, 0.5], ["O", "6c", 0, 0, 0.2316]], "relaxed_in": "r²SCAN", "starting_structure": "a measured one from the Crystallography Open Database"}, "ground_state": {"method": "r²SCAN", "program": "our DFT code", "energy_above_hull_meV_per_atom": 0, "magnetic_order_without_4f_moments": "none"}, "notes_on_the_results": {"notes": ["The zone's boundary is listed only where a wave doubles the cell. The softest mode there has 87% of its kinetic energy on Pr and 13% on O, and moves the atoms mostly perpendicular to c. Pr moves furthest.", "The spectrum has no gap wider than 6 cm⁻¹.", "The remaining notes are on the crystal's structure and ground state.", "Learned potentials relaxed some other structures of this formula and put them higher, and DFT didn't calculate them, so one may still be lower."]}, "run_times": {"this_property": ["Our DFT code, r²SCAN single point, 34 runs: from 8 s (4 atoms, 256 k-points) to 55 s (16 atoms, 64 k-points) on 4 vCPUs (AMD EPYC), summing to 17 min.", "Our DFT code, r²SCAN DFPT permittivity and Born charges with their ground state (4 atoms, 196 k-points, 256-point k-mesh for the field's response in a reduced basis, 672-point k-mesh for the sum of the electric susceptibility): 2.1 min on 4 vCPUs (AMD EPYC).", "phonopy, phonon spectrum and thermal properties from given force constants (4 atoms): 3 s on 4 vCPUs (AMD EPYC).", "phonopy, phonon density of states from given force constants (4 atoms): 2 s on 4 vCPUs (AMD EPYC).", "phonopy, phonon dispersion from given force constants (4 atoms): 2 s on 4 vCPUs (AMD EPYC).", "Together these used 75 vCPU-minutes."]}}